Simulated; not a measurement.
{"step": "NbCl5* + SiCl3* → NbCl4* + SiCl4*", "face": "NbSi₂(10-12)", "about": "Part of a network of reactions for the thermal atomic layer deposition of NbSi2 on itself. The slab was cut from the crystal at rev-vdW-DF2's lattice (a = 4.810, c = 6.607 Å), and is 7.6 Å thick, with its lowest 52% of atoms held and Si outermost. In rev-vdW-DF2 it had the lowest surface energy, by only 1 to 3%, of 24 endings of 6 low-index faces that aren't polar, each in its smallest cell, at chemical potentials midway between those of the film's equilibria with its two neighbouring solids. In rev-vdW-DF2's tests of this slab with Cl, CO and an adatom, a finer k-mesh than the energies' moved an energy of adsorption by up to 0.006 eV (0.5%), a wider cell (where the site was the same) by 0.01 eV (1.0%), and more held layers by 0.03 eV (2.5%), where the percentages are of those energies' mean size.", "method": "Plane-wave PAW DFT in our DFT code. rev-vdW-DF2 made the structures and vibrations, from starts that learned potentials proposed, and r²SCAN+rVV10, optB88-vdW and RPBE are single points on those structures. optB88-vdW is close kin to rev-vdW-DF2, so their agreement shows little, and RPBE has no dispersion, so it binds large fragments too weakly. A star marks what is adsorbed. Each fragment is alone in its cell on a clean face, where a film that grows is crowded and rough. Energies are electronic, with no zero-point energy unless they say so. The slab is Nb36Si80, with its lowest 60 atoms held, in a cell of 2.05 nm² by 25 Å, with a dipole correction. Its k-mesh is 2×2 shifted for structures and 2×2 shifted for energies, which are extrapolated from a Gaussian smearing of 0.2 eV. Each energy had a search for lower electronic states. rev-vdW-DF2's also tested for a magnet, and the other methods have spin only where it found one. Wavenumbers are with the slab held still, so by the reduced mass the stretch of a bond to one of its atoms is too low, by up to about half where that atom is much the lighter. Reactants and products are each at their lowest found, and apart, from runs that aren't among those timed here. For a metal complex that any cycle doses, a whole silane, H2, O2, O3 and N2O, that is only among the forms in which it lands from the gas. Atoms count as bonded within 1.22 times the sum of their covalent radii plus 0.1 Å, and hollows of different stacking aren't told apart.", "search": "The learned potential PET-MAD began 36 scans and 80 guesses with the bonds half made, and refined the lowest, which it also tried at 24 other places. Another learned potential climbed from 32 copies of the lowest tops. DFT tried 2 of the lowest paths, and a lower one may exist. Moves between sites and conformers are taken to be faster than the step. One calculator jumped between all these structures, which is the likely cause of any warning on its trajectory's energy.", "known_errors": ["Against 15 barriers of small molecules on Ru, Rh, Ir and NiAl, derived from measurements (three are those of functionals that match molecular beams, one of them RPBE), the mean absolute error was 0.41 eV (46% of the mean size) in rev-vdW-DF2, 0.50 (55%) in r²SCAN+rVV10, 0.35 (39%) in optB88-vdW and 0.16 (18%) in RPBE. On average rev-vdW-DF2 put the 7 from the gas 0.56 eV (77%) too low, the 5 splittings on the surface 0.29 eV (31%) too low and the 3 recombinations 0.28 eV (22%) too high. In rev-vdW-DF2, 29 differences between them of over 0.2 eV (0.87 on average) were 58% off, and 86% had the right sign. So rev-vdW-DF2 missed our pass mark (0.2 eV and 25%, with differences under 50% off and 85% right in sign). RPBE met it. Trends between faces are barely tested. No measured case had a halogen, a precursor or a large ligand, or was on Mo or a silicide.", "In all 26 whole reactions that were checked against tabulated enthalpies (of metal halides, carbonyls and RuO₄), all four methods put the way from the gaseous precursor to the film too far uphill, by a mean 1.6 to 1.9 eV a molecule (47% to 57% of the mean size). Their spread doesn't show this error, and how it's shared among the steps is unknown.", "A random 162 steps were searched again on PET-MAD alone, about three times as hard and from another seed. In rev-vdW-DF2 its top was over 0.1 eV lower (about 14% of a typical barrier) in 24, and that much higher in 11. Only 10 of the lower ones were converged saddles that lead to the products, and those were at most 0.5 eV lower.", "As a test of the program alone, VASP made r²SCAN+rVV10 single points on the same structures for 1099 steps of smaller fragments without spin. Its barriers differed from our DFT code's by a mean 0.004 eV (0.6% of their mean size), and by at most 0.03."], "outcome": "The top is a saddle that was converged on DFT's forces, with a negative curvature along its mode. DFT relaxations from its two sides gave the structures before and after it. Those could stop at 0.05 eV/Å, so either may be a shelf and no true minimum.", "top_above_the_reactants_eV": {"rev-vdW-DF2": 1.33, "r²SCAN+rVV10": 1.18, "optB88-vdW": 1.2, "RPBE": 1.53, "range": "0.35 eV, 27% of their mean size (0.15 eV without RPBE)"}, "reaction_energy_eV": {"rev-vdW-DF2": 0.53, "r²SCAN+rVV10": 0.37, "optB88-vdW": 0.46, "RPBE": -0.09, "range": "0.62 eV, 171% of their mean size (0.16 eV without RPBE)", "signs": "differ, but only by RPBE's"}, "rates": {"about": "By transition-state theory, at kT/h over the highest in free energy of the top and the two sides, with no tunnelling, diffusion or count of equivalent paths. Where two fragments meet, a constant is per site, and is to be multiplied by both coverages. The adsorbate's atoms vibrate harmonically on a rigid slab, with imaginary modes and those under 50 cm⁻¹ raised to that, which understates the entropy of what is loosely bound.", "°C": [200, 300, 400], "forward": {"rev-vdW-DF2_zero_point_change_to_the_top_eV": -0.02, "rev-vdW-DF2_prefactor_over_the_top_at_300_°C_per_s": "6.3e+12", "log10_rate_constant_per_s": {"rev-vdW-DF2": [-1.2, 1.3, 3.0], "r²SCAN+rVV10": [0.4, 2.6, 4.1], "optB88-vdW": [0.1, 2.4, 3.9], "RPBE": [-3.3, -0.5, 1.5], "range": [3.7, 3.1, 2.6], "range_without_RPBE": [1.6, 1.3, 1.1]}}, "backward": {"rev-vdW-DF2_zero_point_change_to_the_top_eV": -0.03, "rev-vdW-DF2_prefactor_over_the_top_at_300_°C_per_s": "8.7e+11", "log10_rate_constant_per_s": {"rev-vdW-DF2": [3.8, 5.2, 6.3], "r²SCAN+rVV10": [3.6, 5.1, 6.1], "optB88-vdW": [4.3, 5.6, 6.6], "RPBE": [-5.1, -2.1, 0.0], "range": [9.4, 7.7, 6.6], "range_without_RPBE": [0.7, 0.5, 0.5]}}}, "in_rev-vdW-DF2": {"apart": {"NbCl5*": "Nb to 2 Nb and 5 Si; Cl to 1 Si (×2); Cl to 1 Nb (×2)", "SiCl3*": "Si to 1 Nb; Cl to 1 Nb", "NbCl4*": "Nb to 2 Nb and 5 Si; Cl to 1 Si (×2); Cl to 1 Nb (×2)", "SiCl4*": "no bond to the slab"}, "along_the_path": {"before": {"eV_against_the_top_on_the_structures_mesh": -0.26, "parting_Nb1–Cl2_Å": 2.63, "forming_Cl2–Si8_Å": 3.25, "bonded": "Nb to 2 Nb and 3 Si; Cl to 1 Si (×2); Cl to 1 Nb (×3); Si to 1 Si"}, "top": {"eV_against_the_top_on_the_structures_mesh": 0.0, "parting_Nb1–Cl2_Å": 2.64, "forming_Cl2–Si8_Å": 2.7, "bonded": "Nb to 2 Nb and 4 Si; Cl to 1 Nb (×3); Cl to 1 Si; Si to 1 Si"}, "after": {"eV_against_the_top_on_the_structures_mesh": -1.24, "parting_Nb1–Cl2_Å": 4.41, "forming_Cl2–Si8_Å": 2.06, "bonded": "Nb to 2 Nb and 4 Si; Cl to 1 Nb (×2); Cl to 1 Si; Si to 1 Si; Cl to 1 Nb and 1 Si"}}, "at_the_top": {"bonds_to_the_slab_Å": {"Nb1–Si(s)": [2.59, 2.81, 3.13, 3.23], "Nb1–Nb(s)": [3.31, 3.45], "Cl4–Nb(s)": [2.46], "Cl5–Nb(s)": [2.51], "Cl6–Si(s)": [2.19], "Si8–Si(s)": [2.43], "Cl10–Nb(s)": [2.71]}, "own_bonds_Å": {"Nb1–Cl2": 2.64, "Nb1–Cl3": 2.39, "Nb1–Cl4": 2.53, "Nb1–Cl5": 2.57, "Nb1–Cl6": 2.72, "Cl2–Si8": 2.7, "Cl7–Si8": 2.06, "Si8–Cl9": 2.09, "Si8–Cl10": 2.53}, "bader_charge_e": -1.7, "bader_charges_e": {"Nb1": 1.57, "Cl2": -0.6, "Cl3": -0.52, "Cl4": -0.57, "Cl5": -0.57, "Cl6": -0.67, "Cl7": -0.68, "Si8": 1.67, "Cl9": -0.7, "Cl10": -0.62}, "work_function_eV": {"clean": 4.98, "with_it": 5.52}, "d_band_centre_of_the_bonded_atoms_when_clean_eV": 0.64, "largest_move_of_a_slab_atom_Å": 0.96, "wavenumbers_cm-1": "143i 45 51 61 66 81 90 98 100 107 120 126 134 136 139 151 160 169 178 190 209 217 234 246 263 280 287 321 481 537", "structure_Å": "Nb1 0.00 0.00 1.40; Cl2 0.31 -2.55 2.04; Cl3 -0.19 0.14 3.78; Cl4 -2.36 -0.84 1.74; Cl5 0.45 2.49 1.81; Cl6 2.62 0.19 2.12; Cl7 -2.61 -3.35 3.81; Si8 -1.89 -4.12 2.04; Cl9 -0.90 -5.86 2.63; Cl10 -4.16 -5.09 1.51; Si(s) 0.00 -0.15 -1.41; Nb(s) 0.79 2.45 -0.68; Nb(s) -2.50 -1.11 -0.71; Si(s) 1.84 -1.70 -0.63; Si(s) 2.70 0.82 0.03; Si(s) -1.67 1.38 -0.01; Si(s) -1.27 -3.57 -0.25; Nb(s) -5.70 -4.69 -0.68"}}, "notes": ["SiCl4* is taken as it lands from the gas, with no full bond from its Si to the slab. A form with one may be much lower, and may be the one in which it lands on another face.", "Whatever has over nine atoms other than H is in a wider cell than the rest. Each energy is taken against its own cell's clean slab.", "Past the top further bonds part, to give NbCl3* + SiCl3* + 2 Cl*, so the path doesn't end at the equation's products, and any backward rate follows only from detailed balance."], "doubts": ["Some of these results are doubtful; see the notes after them."], "notes_on_the_results": {"doubts": ["The top moves distant atoms of the slab by up to 0.89 Å, so its energy may include a change of the face itself."]}, "run_times": ["a search for a fragment's poses with the learned potential PET-MAD (122 atoms): 1,534 s on 16 vCPUs (AMD EPYC).", "a search for a step's saddles with the learned potential PET-MAD (126 atoms): 7,658 s on 16 vCPUs (AMD EPYC).", "rev-vdW-DF2 search for a saddle and its ends in our DFT code, with the learned potential PET-MAD choosing the steps, 2 runs (126 atoms): 904 to 1,357 s each on 16 vCPUs (AMD EPYC).", "rev-vdW-DF2 relaxation of a slab in our DFT code (116 atoms): 73 s on 16 vCPUs (AMD EPYC).", "rev-vdW-DF2 single point on a slab in our DFT code, with a search for lower electronic states, 3 runs (116 to 126 atoms): 48 to 345 s each on 16 vCPUs (AMD EPYC).", "r²SCAN+rVV10 single point on a slab in our DFT code, with a search for lower electronic states, 2 runs (116 to 126 atoms): 135 to 156 s each on 16 vCPUs (AMD EPYC).", "optB88-vdW single point on a slab in our DFT code, with a search for lower electronic states, 2 runs (116 to 126 atoms): 54 to 62 s each on 16 vCPUs (AMD EPYC).", "RPBE single point on a slab in our DFT code, with a search for lower electronic states, 2 runs (116 to 126 atoms): 42 to 75 s each on 16 vCPUs (AMD EPYC).", "searches for saddles and their ends with a learned potential, and not DFT (126 atoms): 28 s on one shared H100.", "rev-vdW-DF2 force constants of an adsorbate by finite differences in our DFT code, 2 runs (126 atoms): 731 to 859 s each on 16 vCPUs (AMD EPYC)."]}